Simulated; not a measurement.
{"formula": "MgRh4Zn2Si", "space_group": "P4/mmm", "property": "relaxed structure and formation energy", "method": {"name": "r²SCAN", "program": "dft", "known_error": "On alloys and other crystals with few anions or none in our tests, it missed measured formation enthalpies by 0.05 eV per atom and volumes by 1.5% on average. Its competing phases and elements may have used one too. Put on one zero, their energies agreed within 0.13 meV per atom in nine of ten, but about one magnetic run in fifty ended in another state."}, "notes": ["A learned potential took the relaxation's first steps, and DFT finished it. No distortion of lower symmetry was looked for, except any that an order of spins or orbitals brings, so the crystal may be unstable against one.", "The hull is built from a list of measured and predicted phases of these elements, in the same method. Most of those were relaxed by a learned potential and then loosely by DFT, which in a few left the potential's cell as it was.", "In our tests the cohesive energies of 22 transition metals missed by 0.4 eV per atom on average, and a compound carries its elements' errors in proportion.", "The states at the Fermi level are averaged over about 0.1 eV.", "A label such as Zn1 counts that element's sites, in the structure's order.", "The formation energy is relative to hcp Mg, fcc Rh, hcp Zn and diamond Si.", "Our list of phases has no other structure of this formula, so none was compared."], "structure": {"cell": {"a": 4.199, "c": 6.038}, "sites": [["Mg", "1a", 0, 0, 0], ["Rh", "4i", 0, 0.5, 0.2656], ["Zn", "1b", 0, 0, 0.5], ["Zn", "1c", 0.5, 0.5, 0], ["Si", "1d", 0.5, 0.5, 0.5]], "relaxed_in": "r²SCAN", "before_relaxation": {"source": "a calculated one from the Open Quantum Materials Database", "space_group": "P4/mmm", "cell": {"a": 4.245, "c": 6.1}, "sites": [["Mg", "1a", 0, 0, 0], ["Rh", "4i", 0, 0.5, 0.2659], ["Zn", "1b", 0, 0, 0.5], ["Zn", "1c", 0.5, 0.5, 0], ["Si", "1d", 0.5, 0.5, 0.5]]}}, "values": {"formation_energy_eV_per_atom": -0.669, "energy_above_hull_meV_per_atom": 6, "cohesive_energy_eV_per_atom": 4.55, "band_gap_eV": 0.0, "states_at_fermi_level_per_eV_per_atom": 0.27, "unenhanced_sommerfeld_coefficient_mJ_per_K2_per_mol_of_atoms": 0.64, "density_g_per_cm3": 9.28, "volume_Å3_per_atom": 13.31, "magnetic_order": "none", "dimensions_of_bonding": 3, "is_polar": false, "nearest_neighbours_Å": {"Rh–Si": 2.53, "Rh–Zn": 2.53, "Mg–Rh": 2.64}, "neighbours": {"Mg": "8 Rh at 2.64 Å and 6 Zn (4 at 2.97 and 2 at 3.02 Å)", "Rh": "4 Zn (2 at 2.53 and 2 at 2.64 Å), 2 Si at 2.53 Å, 2 Mg at 2.64 Å and 5 Rh (1 at 2.83 and 4 at 2.97 Å)", "Zn1": "8 Rh at 2.53 Å, 4 Si at 2.97 Å and 2 Mg at 3.02 Å", "Zn2": "8 Rh at 2.64 Å, 4 Mg at 2.97 Å and 2 Si at 3.02 Å", "Si": "8 Rh at 2.53 Å and 6 Zn (4 at 2.97 and 2 at 3.02 Å)"}, "lowest_mixture_of_other_formulas": [{"formula": "Mg2Rh3Si", "space_group": "Cmmm", "share_of_atoms": 0.375, "formation_energy_eV_per_atom": -0.768, "structure_is_from": "Alexandria"}, {"formula": "Rh6Zn5Si", "space_group": "Immm", "share_of_atoms": 0.375, "formation_energy_eV_per_atom": -0.595, "structure_is_by_analogy": true}, {"formula": "Rh4Zn3Si", "space_group": "R-3m", "share_of_atoms": 0.25, "formation_energy_eV_per_atom": -0.657, "structure_is_by_analogy": true}], "energy_above_that_mixture_meV_per_atom": 6}, "notes_on_the_results": {"notes": ["The relaxed crystal is itself among the listed phases, one from OQMD.", "No lower state came from starting with parallel spins."]}, "run_times": {"relaxation_and_ground_state": ["The learned potential PET-MAD, first guess at the structure, which DFT may not use (8 atoms): 15 s on 4 vCPUs (Intel Xeon).", "r²SCAN single point, 5 runs (8 atoms): from 7 s (294 k-points, light settings) to 16 s (810 k-points) on 4 vCPUs (AMD EPYC), summing to 56 s.", "r²SCAN relaxation (8 atoms, 384 k-points, 5 steps): 19 s on 4 vCPUs (AMD EPYC).", "r²SCAN relaxation (8 atoms, 810 k-points, 4 steps): 7 s on 16 vCPUs (AMD EPYC).", "r²SCAN single point with band energies (8 atoms, 392 k-points, bands at 207 k-points): 18 s on 4 vCPUs (AMD EPYC).", "Together these used 9.1 vCPU-minutes."]}}